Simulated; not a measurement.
{"step": "COH* → CO* + H*", "face": "Ir(211)", "about": "Part of a network of reactions for the thermal atomic layer deposition of Ir on itself. The slab was cut from the crystal at rev-vdW-DF2's lattice (a = 3.859 Å), and is 8.5 Å thick, with its lowest 50% of atoms held. It has (111) terraces three atoms wide, between (100) steps. In rev-vdW-DF2's tests of this slab with Cl, CO and an adatom, a finer k-mesh than the energies' moved an energy of adsorption by up to 0.008 eV (0.4%), a wider cell (where the site was the same) by 0.009 eV (0.5%), and more held layers by 0.02 eV (1.2%), where the percentages are of those energies' mean size.", "method": "Plane-wave PAW DFT in our DFT code. rev-vdW-DF2 made the structures and vibrations, from starts that learned potentials proposed, and r²SCAN+rVV10, optB88-vdW and RPBE are single points on those structures. optB88-vdW is close kin to rev-vdW-DF2, so their agreement shows little, and RPBE has no dispersion, so it binds large fragments too weakly. A star marks what is adsorbed. Each fragment is alone in its cell on a clean face, where a film that grows is crowded and rough. Energies are electronic, with no zero-point energy unless they say so. The slab is Ir72, with its lowest 36 atoms held, in a cell of 1.09 nm² by 25 Å, with a dipole correction. Its k-mesh is 2×2 shifted for structures and 3×3 shifted for energies, which are extrapolated from a Gaussian smearing of 0.2 eV. Each energy had a search for lower electronic states. rev-vdW-DF2's also tested for a magnet, and the other methods have spin only where it found one. Wavenumbers are with the slab held still, so by the reduced mass the stretch of a bond to one of its atoms is too low, by up to about half where that atom is much the lighter. Reactants and products are each at their lowest found, and apart, from runs that aren't among those timed here. Atoms count as bonded within 1.22 times the sum of their covalent radii plus 0.1 Å, and hollows of different stacking aren't told apart.", "search": "The learned potential PET-MAD began 18 scans and 40 guesses with the bonds half made, and refined the lowest, which it also tried at 24 other places. Another learned potential climbed from 32 copies of the lowest tops. DFT tried 3 of the lowest paths, and a lower one may exist. Moves between sites and conformers are taken to be faster than the step. One calculator jumped between all these structures, which is the likely cause of any warning on its trajectory's energy.", "known_errors": ["Against 15 barriers of small molecules on Ru, Rh, Ir and NiAl, derived from measurements (three are those of functionals that match molecular beams, one of them RPBE), the mean absolute error was 0.41 eV (46% of the mean size) in rev-vdW-DF2, 0.50 (55%) in r²SCAN+rVV10, 0.35 (39%) in optB88-vdW and 0.16 (18%) in RPBE. On average rev-vdW-DF2 put the 7 from the gas 0.56 eV (77%) too low, the 5 splittings on the surface 0.29 eV (31%) too low and the 3 recombinations 0.28 eV (22%) too high. In rev-vdW-DF2, 29 differences between them of over 0.2 eV (0.87 on average) were 58% off, and 86% had the right sign. So rev-vdW-DF2 missed our pass mark (0.2 eV and 25%, with differences under 50% off and 85% right in sign). RPBE met it. Trends between faces are barely tested. No measured case had a halogen, a precursor or a large ligand, or was on Mo or a silicide.", "A random 162 steps were searched again on PET-MAD alone, about three times as hard and from another seed. In rev-vdW-DF2 its top was over 0.1 eV lower (about 14% of a typical barrier) in 24, and that much higher in 11. Only 10 of the lower ones were converged saddles that lead to the products, and those were at most 0.5 eV lower.", "As a test of the program alone, VASP made r²SCAN+rVV10 single points on the same structures for 1099 steps of smaller fragments without spin. Its barriers differed from our DFT code's by a mean 0.004 eV (0.6% of their mean size), and by at most 0.03."], "outcome": "The top is a saddle that was converged on DFT's forces, with a negative curvature along its mode. DFT relaxations from its two sides gave the structures before and after it. Those could stop at 0.05 eV/Å, so either may be a shelf and no true minimum.", "top_above_the_reactants_eV": {"rev-vdW-DF2": 0.42, "r²SCAN+rVV10": 0.46, "optB88-vdW": 0.46, "RPBE": 0.61, "range": "0.19 eV, 39% of their mean size (0.04 eV without RPBE)"}, "reaction_energy_eV": {"rev-vdW-DF2": -1.14, "r²SCAN+rVV10": -1.26, "optB88-vdW": -1.18, "RPBE": -1.26, "range": "0.12 eV, 10% of their mean size (0.12 eV without RPBE)", "signs": "agree"}, "rates": {"about": "By transition-state theory, at kT/h over the highest in free energy of the top and the two sides, with no tunnelling, diffusion or count of equivalent paths. Where two fragments meet, a constant is per site, and is to be multiplied by both coverages. The adsorbate's atoms vibrate harmonically on a rigid slab, with imaginary modes and those under 50 cm⁻¹ raised to that, which understates the entropy of what is loosely bound.", "°C": [200, 300, 400], "forward": {"rev-vdW-DF2_zero_point_change_to_the_top_eV": -0.2, "rev-vdW-DF2_prefactor_over_the_top_at_300_°C_per_s": "2.9e+12", "log10_rate_constant_per_s": {"rev-vdW-DF2": [10.1, 10.6, 10.9], "r²SCAN+rVV10": [9.7, 10.2, 10.6], "optB88-vdW": [9.7, 10.3, 10.6], "RPBE": [8.1, 8.9, 9.5], "range": [2.0, 1.7, 1.4], "range_without_RPBE": [0.4, 0.4, 0.3]}}, "backward": {"rev-vdW-DF2_zero_point_change_to_the_top_eV": -0.08, "rev-vdW-DF2_prefactor_over_the_top_at_300_°C_per_s": "8.4e+11", "log10_rate_constant_per_s": {"rev-vdW-DF2": [-3.9, -1.1, 0.9], "r²SCAN+rVV10": [-5.5, -2.5, -0.3], "optB88-vdW": [-4.6, -1.7, 0.4], "RPBE": [-7.2, -3.8, -1.4], "range": [3.3, 2.7, 2.3], "range_without_RPBE": [1.6, 1.4, 1.2]}}}, "in_rev-vdW-DF2": {"apart": {"COH*": "C to 2 Ir", "CO*": "C to 1 Ir", "H*": "H to 2 Ir"}, "along_the_path": {"before": {"eV_against_the_top_on_the_structures_mesh": -0.42, "parting_O2–H3_Å": 0.98, "bonded": "C to 2 Ir"}, "top": {"eV_against_the_top_on_the_structures_mesh": 0.0, "parting_O2–H3_Å": 1.22, "bonded": "C to 2 Ir; H to 1 Ir"}, "after": {"eV_against_the_top_on_the_structures_mesh": -1.03, "parting_O2–H3_Å": 3.19, "bonded": "C to 2 Ir; H to 1 Ir"}}, "at_the_top": {"bonds_to_the_slab_Å": {"C1–Ir(s)": [1.99, 1.99], "H3–Ir(s)": [1.97]}, "own_bonds_Å": {"C1–O2": 1.26, "O2–H3": 1.22}, "bader_charge_e": -0.16, "bader_charges_e": {"C1": 0.54, "O2": -1.07, "H3": 0.37}, "work_function_eV": {"clean": 5.53, "with_it": 5.66}, "d_band_centre_of_the_bonded_atoms_when_clean_eV": -2.03, "largest_move_of_a_slab_atom_Å": 0.1, "wavenumbers_cm-1": "1352i 198 241 393 407 457 575 994 1495", "structure_Å": "C1 0.00 0.00 1.01; O2 0.70 0.85 1.61; H3 1.28 1.57 0.81; Ir(s) 0.36 -1.71 0.06; Ir(s) -1.75 0.01 0.06; Ir(s) 2.11 2.58 -0.65"}}, "run_times": ["a search for a fragment's poses with the learned potential PET-MAD (75 atoms): 287 s on 16 vCPUs (Intel Xeon).", "a search for a step's saddles with the learned potential PET-MAD (75 atoms): 951 s on 16 vCPUs (AMD EPYC).", "rev-vdW-DF2 search for a saddle and its ends in our DFT code, with the learned potential PET-MAD choosing the steps (75 atoms): 1,915 s on 16 vCPUs (Intel Xeon).", "rev-vdW-DF2 relaxation of a slab in our DFT code (72 atoms): 37 s on 16 vCPUs (AMD EPYC).", "rev-vdW-DF2 single point on a slab in our DFT code, with a search for lower electronic states, 3 runs (72 to 75 atoms): 23 to 314 s each on 16 vCPUs (AMD EPYC).", "r²SCAN+rVV10 single point on a slab in our DFT code, with a search for lower electronic states, 2 runs (72 to 75 atoms): 120 to 674 s each on 16 vCPUs (AMD EPYC, Intel Xeon).", "optB88-vdW single point on a slab in our DFT code, with a search for lower electronic states, 2 runs (72 to 75 atoms): 48 to 121 s each on 16 vCPUs (AMD EPYC, Intel Xeon).", "RPBE single point on a slab in our DFT code, with a search for lower electronic states, 2 runs (72 to 75 atoms): 37 to 69 s each on 16 vCPUs (AMD EPYC).", "searches for saddles and their ends with a learned potential, and not DFT (75 atoms): 16 s on one shared H100.", "rev-vdW-DF2 force constants of an adsorbate by finite differences in our DFT code (75 atoms): 336 s on 16 vCPUs (AMD EPYC)."]}